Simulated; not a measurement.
{"formula": "BaAuScSe3", "space_group": "P2_1/m", "property": "Bader charges", "method": {"name": "r²SCAN+rVV10, with Bader's analysis of the density", "program": "our DFT code", "known_error": "In our tests on over 100 crystals, our DFT code's and VASP's mean charges of an element differed by 0.01 e in the median, and by about 0.3 e at most, in perchlorates, where our DFT code's match a calculation with all the electrons."}, "notes": ["Sites are numbered by element in the order of the structure's list, and are given only where an element's atoms differ by 0.05 e or more.", "A Bader charge is not an oxidation state: in a salt it's usually smaller, and in an alloy it also counts how the atoms share the space.", "Our own script averages the atoms' charges, and gives any maximum of the density on a bond between two like atoms of a non-metal or metalloid to those atoms.", "The values leave out spin–orbit coupling."], "caution": "The crystal's structure or ground state is in some doubt; see the notes after the results.", "values": {"mean_charges_e": {"Ba": 1.44, "Au": -0.14, "Sc": 1.81, "Se": -1.03}, "charges_of_unlike_sites_e": {"Se1": -1.07, "Se2": -1.26, "Se3": -0.77}, "mean_basin_volumes_Å3": {"Ba": 26.1, "Au": 21.9, "Sc": 10.8, "Se": 31.0}}, "structure": {"cell": {"a": 8.203, "b": 4.094, "c": 9.461, "beta": 107.13}, "sites": [["Ba", "2e", 0.2203, 0.25, 0.2613], ["Au", "2e", 0.099, 0.25, 0.5937], ["Sc", "2e", 0.6807, 0.25, 0.1575], ["Se", "2e", 0.1026, 0.25, 0.8697], ["Se", "2e", 0.5489, 0.25, 0.8597], ["Se", "2e", 0.7159, 0.25, 0.4528]], "relaxed_in": "r²SCAN+rVV10", "starting_structure": "a calculated one from the Alexandria database"}, "ground_state": {"method": "r²SCAN+rVV10", "program": "our DFT code", "energy_above_hull_meV_per_atom": 45, "magnetic_order": "none"}, "notes_on_the_results": {"notes": ["The remaining notes are on the crystal's structure and ground state.", "In r²SCAN+rVV10, a gap as narrow as this crystal's is often half the real one, or less."]}, "run_times": {"this_property": ["Our DFT code, r²SCAN+rVV10 single point with Bader charges (12 atoms, 140 k-points): 13 s on 16 vCPUs (AMD EPYC)."]}}